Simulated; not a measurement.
{"formula": "LaNiIn2", "space_group": "Cmcm", "property": "relaxed structure and formation energy", "method": {"name": "r²SCAN", "program": "dft", "known_error": "On alloys and other crystals with few anions or none in our tests, it missed measured formation enthalpies by 0.05 eV per atom and volumes by 1.5% on average. Its competing phases and elements may have used any of our builds. Put on one zero, their energies agreed within 0.13 meV per atom in nine of ten, but about one magnetic run in fifty ended in another state."}, "notes": ["A learned potential took the relaxation's first steps, and DFT finished it. No distortion of lower symmetry was looked for, except any that an order of spins or orbitals brings, so the crystal may be unstable against one.", "The hull is built from a list of measured and predicted phases of these elements, in the same method. Most of those were relaxed by a learned potential and then loosely by DFT, which in a few left the potential's cell as it was.", "In our tests the cohesive energies of 22 transition metals missed by 0.4 eV per atom on average, and a compound carries its elements' errors in proportion.", "The states at the Fermi level are averaged over about 0.1 eV.", "The formation energy is relative to double hcp La, ferromagnetic fcc Ni and tetragonal In."], "values": {"formation_energy_eV_per_atom": -0.519, "energy_above_hull_meV_per_atom": 16, "cohesive_energy_eV_per_atom": 3.86, "band_gap_eV": 0.0, "states_at_fermi_level_per_eV_per_atom": 0.62, "unenhanced_sommerfeld_coefficient_mJ_per_K2_per_mol_of_atoms": 1.47, "density_g_per_cm3": 7.81, "volume_Å3_per_atom": 22.7, "magnetic_order": "none", "dimensions_of_bonding": 3, "is_polar": false, "nearest_neighbours_Å": {"Ni–In": 2.67, "La–Ni": 3.07}, "neighbours": {"La": "3 Ni (1 at 3.07 and 2 at 3.30 Å), 10 In (4 at 3.32, 2 at 3.48 and 4 at 3.56 Å) and 2 La at 3.97 Å", "Ni": "6 In (2 at 2.67 and 4 at 2.73 Å) and 3 La (1 at 3.07 and 2 at 3.30 Å)", "In": "3 Ni (1 at 2.67 and 2 at 2.73 Å), 4 In (1 at 2.95, 2 at 3.15 and 1 at 3.50 Å) and 5 La (2 at 3.32, 1 at 3.48 and 2 at 3.56 Å)"}, "lowest_mixture_of_other_formulas": [{"formula": "La5Ni6In11", "space_group": "Cmmm", "share_of_atoms": 0.786, "formation_energy_eV_per_atom": -0.516, "structure_is_from": "the Materials Project"}, {"formula": "LaIn2", "space_group": "Imma", "share_of_atoms": 0.107, "formation_energy_eV_per_atom": -0.67, "structure_is_from": "the Materials Project"}, {"formula": "LaNiIn", "space_group": "C2/m", "share_of_atoms": 0.107, "formation_energy_eV_per_atom": -0.543, "structure_is_from": "OQMD"}], "energy_above_that_mixture_meV_per_atom": 16}, "structure": {"cell": {"a": 4.393, "b": 11.062, "c": 7.474}, "sites": [["La", "4c", 0, 0.0605, 0.25], ["Ni", "4c", 0, 0.7834, 0.25], ["In", "8f", 0, 0.3457, 0.0525]], "relaxed_in": "r²SCAN", "before_relaxation": {"source": "a calculated one from the Open Quantum Materials Database", "space_group": "Cmcm", "cell": {"a": 4.472, "b": 10.768, "c": 7.577}, "sites": [["La", "4c", 0, 0.0647, 0.25], ["Ni", "4c", 0, 0.7858, 0.25], ["In", "8f", 0, 0.3515, 0.051]]}}, "notes_on_the_results": {"notes": ["Another structure of this formula, one built by analogy with a form of CeNiIn₂, in space group Cmcm too but with its atoms arranged differently, lies 7 meV per atom below the crystal. That structure has a formation energy of −0.525 eV per atom and 22.6 Å³ per atom, and is listed with 40 atoms in its primitive cell. On its own mesh of k-points, that structure's gap is zero in r²SCAN.", "The relaxed crystal is itself among the listed phases, one built by analogy with a form of TbNiIn₂.", "No lower state came from starting with parallel or opposed spins."]}, "run_times": {"relaxation_and_ground_state": ["The learned potential PET-OMat, first guess at the structure, which DFT may not use (8 atoms): 9 s on 4 vCPUs (AMD EPYC).", "r²SCAN single point, 7 runs (8 atoms): from 13 s (192 k-points, light settings) to 29 s (540 k-points) on 4 vCPUs (AMD EPYC), summing to 2.4 min.", "r²SCAN single point, 4 runs (16 atoms, 96 k-points, spin-polarised, light settings): 13 to 22 s each on 16 vCPUs (AMD EPYC), summing to 68 s.", "r²SCAN relaxation, 2 runs (8 atoms): 14 s (240 k-points, 8 steps) and 17 s (540 k-points, 5 steps) on 16 vCPUs (AMD EPYC).", "r²SCAN single point with band energies (8 atoms, 240 k-points, bands at 244 k-points): 11 s on 16 vCPUs (AMD EPYC).", "Together these used 40 vCPU-minutes."]}}